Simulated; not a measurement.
{"formula": "CuGeO3", "space_group": "Pmma", "property": "magnetic ground state among collinear orders", "method": {"name": "r²SCAN+rVV10", "program": "our DFT code", "known_error": "On insulators without a U in our tests, it told rightly whether a magnet has a net moment or is an antiferromagnet in 124 of 135, missed measured ordered moments by 0.4 μB on average, and gave an order to 9 of 22 that really have none. Its competing phases and elements may have used one too. Put on one zero, their energies agreed within 0.13 meV per atom in nine of ten, but about one magnetic run in fifty ended in another state."}, "notes": ["The moments are spins alone, and a site's is that within a sphere whose radius is about 0.4 of its atom's shortest bond.", "Without a U, the gap in r²SCAN+rVV10 of a compound with moments on an open d shell can be several times too narrow."], "caution": "Some of these results are doubtful; see the notes after them.", "values": {"magnetic_order": "antiferromagnetic", "kind_of_order_is_decided_in_this_method": true, "net_moment_μB_per_formula_unit": 0.0, "site_moments_μB": {"Cu": [0.69, -0.69]}, "list_of_orders": [{"order": "the ground state's order (spins opposed in all of the Cu–Cu pairs at 2.94 Å, all at 4.09 Å and none at 4.84 Å)", "energy_meV_per_magnetic_atom": -22}, {"order": "spins opposed in all of the Cu–Cu pairs at 2.94 Å, all at 4.09 Å and all at 4.84 Å", "energy_meV_per_magnetic_atom": -22}, {"order": "spins opposed in all of the Cu–Cu pairs at 2.94 Å, half at 4.09 Å and all at 4.84 Å", "energy_meV_per_magnetic_atom": -21}, {"order": "spins opposed in all of the Cu–Cu pairs at 2.94 Å, half at 4.09 Å and none at 4.84 Å", "energy_meV_per_magnetic_atom": -21}, {"order": "parallel spins", "energy_meV_per_magnetic_atom": 0}]}, "structure": {"cell": {"a": 8.23, "b": 2.947, "c": 4.819}, "sites": [["Cu", "2a", 0, 0, 0], ["Ge", "2f", 0.25, 0.5, 0.4337], ["O", "2e", 0.25, 0, 0.6403], ["O", "4j", 0.0776, 0.5, 0.2222]], "relaxed_in": "r²SCAN+rVV10", "starting_structure": "a calculated one from the Materials Project"}, "measured": ["Measurements find no magnetic order, by magnetic susceptibility, on a single crystal (with a spin-Peierls singlet ground state; Chen et al., Nature Communications, 2021)."], "ground_state": {"method": "r²SCAN+rVV10", "program": "our DFT code", "energy_above_hull_meV_per_atom": 61}, "notes_on_the_results": {"notes": ["By their coarse meshes of k-points, the list's energies can be several meV off.", "The crystal's relaxation began in space group Pmna with 20 atoms in the primitive cell, and ended within 0.03 Å of the higher symmetry of space group Pmma.", "An estimate puts this formula's other structure higher. It rests on a stored DFT result in VASP's r²SCAN+rVV10, shifted by a fit to the scale of our DFT code's r²SCAN+rVV10. Only the shift depends on a structure that a learned potential relaxed.", "Spins are opposed in all of the Cu–Cu pairs at 2.95 Å and in all at 4.11 Å. The spins form alternating (210) layers, 2.4 Å apart.", "This is the lowest state found from 20 collinear starts. The list's distances and energies, per Cu, are from rougher runs with fewer k-points, on the structure relaxed from parallel spins. With the two compared states relaxed and with the full k-points, this state lies 24 meV per Cu below parallel spins. The list leaves out further states, from −21 up."]}}